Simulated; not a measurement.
{"formula": "Ca5As4", "space_group": "Cmce", "property": "Bader charges", "method": {"name": "r²SCAN+rVV10, with Bader's analysis of the density", "program": "our DFT code", "known_error": "In our tests on over 100 crystals, our DFT code's and VASP's mean charges of an element differed by 0.01 e in the median, and by about 0.3 e at most, in perchlorates, where our DFT code's match a calculation with all the electrons."}, "notes": ["Sites are numbered by element in the order of the structure's list, and are given only where an element's atoms differ by 0.05 e or more.", "A Bader charge is not an oxidation state: in a salt it's usually smaller, and in an alloy it also counts how the atoms share the space.", "Our own script averages the atoms' charges, and gives any maximum of the density on a bond between two like atoms of a non-metal or metalloid to those atoms."], "caution": "The crystal's structure or ground state is in some doubt; see the notes after the results.", "structure": {"cell": {"a": 15.214, "b": 7.676, "c": 7.705}, "sites": [["Ca", "4a", 0, 0, 0], ["Ca", "16g", 0.1469, 0.1686, 0.3364], ["As", "8d", 0.1971, 0, 0], ["As", "8f", 0, 0.1155, 0.6155]], "relaxed_in": "r²SCAN+rVV10", "starting_structure": "a calculated one from the Open Quantum Materials Database"}, "values": {"mean_charges_e": {"Ca": 1.4, "As": -1.74}, "charges_of_unlike_sites_e": {"As1": -2.04, "As2": -1.45}, "mean_basin_volumes_Å3": {"Ca": 14.6, "As": 38.0}}, "ground_state": {"method": "r²SCAN+rVV10", "program": "our DFT code", "energy_above_hull_meV_per_atom": 0, "magnetic_order": "none"}, "notes_on_the_results": {"notes": ["The remaining notes are on the crystal's structure and ground state.", "In r²SCAN+rVV10, a gap as narrow as this crystal's is often half the real one, or less."]}, "run_times": {"this_property": ["Our DFT code, r²SCAN+rVV10 single point with Bader charges (18 atoms, 90 k-points): 18 s on 16 vCPUs (AMD EPYC)."]}}